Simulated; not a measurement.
{"formula": "HoAlGe", "space_group": "Cmcm", "property": "optical response and colour of a metal", "method": {"name": "r²SCAN", "program": "our DFT code", "known_error": "In our tests on 21 metals, its reflectance near 633 nm missed the measured one by 4 percentage points in the median, but by 19 to 28 in copper, TiN and AuAl₂, and in an earlier test by 38 in VN."}, "notes": ["The spectrum is that of independent particles, without local fields or spin–orbit coupling. The free electrons' damping isn't calculated, but taken as 0.1 eV. The transitions between bands are smeared by 0.1 eV, and their lifetimes, which would smooth peaks and dips, are left out.", "A reflectance is a flat surface's at normal incidence, and the colour is that of its mirror reflection in daylight. They and ε are means over polarisations. The film is free-standing and has that mean ε, and the sunlight is AM1.5G. The sphere is far smaller than the wavelength, and a value for a range is a mean over photon energy. The dip is the lowest clear local minimum from 390 to 750 nm, and its place is only rough.", "The 4f electrons of Ho are held in the core, so every transition from or to them is missing.", "The lowest plasmon is taken as the first energy at which ε₁ rises through zero with an ε₂ under 2, or under 5 if that zero is sharp. The strongest peak of energy loss can lie far higher. Over 8 eV ε₁ often grazes zero, so the plasmon can be many eV wide, and another zero could have counted. Its energy hasn't been tested against measurement.", "The remaining notes are on the crystal's structure and ground state.", "Ho is calculated as trivalent, with its 4f electrons held in the core, so their moment and levels are left out. Its PAW file is pslibrary's, regenerated with an added f projector that was set by agreement with VASP."], "structure": {"cell": {"a": 4.021, "b": 10.376, "c": 5.712}, "sites": [["Ho", "4c", 0, 0.3106, 0.25], ["Al", "4a", 0, 0, 0], ["Ge", "4c", 0, 0.6068, 0.25]], "relaxed_in": "r²SCAN", "starting_structure": "a calculated one from the Materials Project"}, "values": {"unscreened_plasma_energy_of_free_electrons_eV": 4.27, "least_unscreened_plasma_energy_over_polarisations_eV": 3.43, "polarisation_of_plasmon_and_onset": "along a", "lowest_plasmon_eV": 15.73, "interband_onset_eV": null, "reflectance_percent": {"450 nm": 53, "550 nm": 51, "633 nm": 55, "650 nm": 55}, "permittivity_at_633_nm": {"ε1": 3.7, "ε2": 24}, "dip_in_reflectance": {"wavelength_nm": 520, "reflectance_percent": 51}, "interband_ε2": {"0.5 eV": 21, "0.75 eV": 21, "1 eV": 29, "1.25 eV": 25, "1.5 eV": 21, "2 eV": 23, "3 eV": 19, "5 eV": 10}, "colour_CIELAB": {"L*": 77, "a*": 3, "b*": -1, "C*": 3}, "sunlight_absorbed_by_an_opaque_piece_percent": 45, "daylight_through_a_10_nm_film_percent": 21, "width_of_hyperbolic_range_eV": 0.0, "absorption_of_a_small_sphere_in_water_um2_per_um3": {"400 to 700 nm": 11, "700 to 1350 nm": 4.4}, "mean_interband_ε2_from_800_to_2500_nm": 24}, "ground_state": {"method": "r²SCAN", "program": "our DFT code", "energy_above_hull_meV_per_atom": 0, "magnetic_order_without_4f_moments": "none"}, "notes_on_the_results": {"notes": ["The free electrons' plasma energy is 4.27 eV (4.9 along a, 3.4 along b and 4.3 along c). The plasmon is given for light polarised along a, where the crystal conducts best. That polarisation's ε₁ first rises through zero at 0.82 eV, but with an ε₂ of 33 that is too damped to count as a plasmon. The lowest zero that is sharp, or has little loss, is the plasmon at 15.73 eV.", "Up to 8 eV, the mean ε₂ of the transitions between bands has local peaks of 29 at 1.0 eV and 26 at 1.8 eV. For light polarised along a, the ε₂ of the transitions between bands is already over 1 at 0.3 eV, the lowest energy that is looked at, so no onset is given. A clear window, in which it stays under 1 just above the plasmon, is looked for only where the plasmon lies under 5 eV.", "At 633 nm, by axis, ε is −2.5 + 24i along a, 9.7 + 20i along b and 4.0 + 29i along c. Depending on the polarisation, it reflects 59% along a, 48% along b and 58% along c, a contrast of 10 points by the unrounded values.", "The absorption of a small sphere of it in water has no strong, clear peak between 0.5 and 5 eV, but rises to 50 μm² per μm³ by 5 eV. The sphere's plasmon needs ε₁ near −3.5 and a small ε₂.", "From 2.66 eV to 3.58 eV, ε₁ is negative for one polarisation and positive for another, and that is the widest of several such stretches. But to count as hyperbolic it has to be larger in size than ε₂ in both, and no such range is 0.05 eV wide. Within that stretch it comes nearest at 2.92 eV, where ε is 3.1 + 18i along a, 2.6 + 21i along b and −4.1 + 20i along c."]}, "run_times": {"this_property": ["Our DFT code, r²SCAN single point with independent-particle optics (6 atoms, 540 k-points, 45 empty bands): 9.8 min on 4 vCPUs (AMD EPYC)."]}}